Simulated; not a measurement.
{"formula": "NiFe2O4", "space_group": "Imma", "property": "the electronic and static permittivities, Born charges and optical vibrations at Γ", "method": {"name": "the dielectric response, starting from the crystal as relaxed in HSE06+D3", "program": "our DFT code", "run_in": "HSE06+D3", "as_run": ["Our DFT code calculated the response to a field and the vibrations at Γ by perturbation theory in HSE06+D3, for the relaxed crystal, in its magnetic order. The force constants come from a coarser k-mesh than usual, on which soft polar vibrations come out too soft."], "by_quantity": ["birefringence: HSE06+D3, of the electrons alone, at long wavelengths; in size", "refractive index: HSE06+D3, of the electrons alone, at long wavelengths"], "in_general": "Perturbation theory gives the electronic permittivity and, except in most magnets, the Born charges. Where it can't take the ground state's functional, another stands in. Harmonic vibrations give the ions' part. Against measurements, r²SCAN's electronic permittivity was typically 5% off (HSE06's 2%), at worst 31% high or 66% low, and the top frequency 3%. Across 120 crystals, r²SCAN's static permittivity was typically 4% off below 20, and 21% above. Our DFT code gives the electrons' response and force constants. A repeat uses VASP. Our own scripts take slopes where runs give only forces or Berry phases, impose symmetry and sum rules, find the modes, and apply Gonze and Lee's formulas.", "caveats": ["The real crystal is a cubic inverse spinel, with Ni and Fe mixed on the octahedral sites. This is an ordered model of it, in Imma, whose a and b axes lie at 45° to the cube's."]}, "notes": ["Our DFT code calculated the response to a field and the vibrations at Γ by perturbation theory in HSE06+D3, for the relaxed crystal, in its magnetic order. The force constants come from a coarser k-mesh than usual, on which soft polar vibrations come out too soft."], "caution": "Some of these results are doubtful; see the notes after them.", "structure": {"cell": {"a": 5.883, "b": 5.861, "c": 8.255}, "sites": [["Ni", "4a", 0, 0, 0], ["Fe", "4c", 0.25, 0.25, 0.25], ["Fe", "4e", 0, 0.25, 0.6211], ["O", "8h", 0, 0.0145, 0.2488], ["O", "8i", 0.2416, 0.25, 0.0094]], "relaxed_in": "HSE06+D3", "starting_structure": "a calculated one from the Materials Project"}, "values": {"electronic_permittivity": 5.36, "static_permittivity": 13.6, "refractive_index": 2.315, "birefringence": 0.059, "lowest_optical_vibration_at_Γ_in_cm⁻¹": 148, "highest_vibration_at_Γ_without_the_longitudinal_shift_in_cm⁻¹": 732, "highest_vibration_at_Γ_with_the_longitudinal_shift_in_cm⁻¹": 732}, "notes_on_the_results": {"notes": ["Electronic permittivity ε∞, with the ions held: 5.47 along a, 5.19 along b and 5.42 along c, with a mean of 5.36. Well below the gap and above the vibrations, the mean gives a refractive index of 2.315, and the birefringence is 0.059.", "Born charges in e, as means over directions: Ni +1.92 (principal values +1.62, +2.07 and +2.08), Fe1 +3.86 (principal values +3.40, +3.98 and +4.19), Fe2 +3.33, O1 −2.35 (principal values −3.15, −2.15 and −1.74), O2 −2.21 (principal values −3.14, −1.90 and −1.58).", "Static permittivity, with the ions free and the cell held: 15.7 along a, 12.2 along b and 13.0 along c, with a mean of 13.6. Of the 8.23 that the ions add to the mean, 1.63 comes from the vibration at 335 cm⁻¹ (kinetic energy 52% O, 32% Ni and 16% Fe), 1.30 from that at 375 cm⁻¹ (60% O, 23% Ni and 17% Fe) and 1.20 from that at 379 cm⁻¹ (68% O, 18% Ni and 14% Fe). The lowest vibration that adds 0.1 or more is at 151 cm⁻¹ (67% Fe and 25% Ni), and adds 0.28. The polar vibrations' mean frequency, weighted by what each adds and taken over inverse squares, is 313 cm⁻¹.", "Optical vibrations at Γ, without the longitudinal shift, run from 148 to 732 cm⁻¹, and number 39. The lowest one's kinetic energy is 72% Fe and 21% Ni, and the highest one's 100% O. With the field that a long polar wave brings, the polar vibrations reach 728 cm⁻¹ at most, so the highest frequency is still the 732 of one that isn't polar."], "on_the_method": {"caveats": ["D3's coefficients change steeply with this crystal's size, which may have given it a false cell, energy, modulus or magnetic order."]}}, "run_times": {"this_calculation": ["Our DFT code, HSE06+D3 DFPT Γ-point phonons with their ground state (14 atoms, 3×3×3 k-mesh, spin-polarised): 11 min on 16 vCPUs (AMD EPYC).", "Our DFT code, HSE06 single point (14 atoms, 4×4×4 k-mesh, spin-polarised): 83 s on 16 vCPUs (AMD EPYC).", "Our DFT code, HSE06 DFPT permittivity and Born charges with their ground state (14 atoms, 4×4×4 k-mesh, spin-polarised): 8.2 min on 32 vCPUs (AMD EPYC).", "Together these used 7.8 vCPU-hours."]}}